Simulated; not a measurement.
{"formula": "Ca2Ta2O7", "space_group": "C2/m", "property": "dielectric response", "method": {"name": "r²SCAN perturbation theory, at 0 K", "program": "dft", "known_error": "In our tests against measurements, in r²SCAN, electronic permittivities under 5, in transition metals' compounds, were typically 10% off (4 crystals), and static ones under 20 were 4% off (85, mostly measured at room temperature)."}, "notes": ["The indices and the reflectance, at normal incidence, hold well below the gap and above the vibrations, and the polarisability is by Clausius and Mossotti's relation. A single permittivity is a mean over directions, and the single index and the reflectance follow from the mean electronic permittivity. The principal indices are listed lowest first, and the birefringence is their spread.", "Tensors have x along a and y in the plane of a and b, and a Born tensor is that of the atom at its site's listed position, with a row for each direction of the field. An element's sites are numbered in the structure's order.", "The listed frequencies are harmonic, at Γ and transverse, with each degenerate set given once. Stability away from Γ wasn't calculated.", "The values leave out spin–orbit coupling.", "The remaining notes are on the crystal's structure and ground state.", "In a wide-gap oxide of Ti, V, Nb, Ta, Mo or W, the gap in r²SCAN is typically 0 to 15% below the measured edge of absorption, by our tests."], "caution": "The crystal's structure or ground state is in some doubt; see the notes after the results.", "structure": {"cell": {"a": 6.709, "b": 9.698, "c": 5.514, "beta": 100.68}, "sites": [["Ca", "4g", 0, 0.3122, 0], ["Ta", "4i", 0.255, 0, 0.3906], ["O", "2c", 0, 0, 0.5], ["O", "4i", 0.4345, 0, 0.707], ["O", "8j", 0.2265, 0.1588, 0.2055]], "relaxed_in": "r²SCAN", "starting_structure": "a calculated one from the Alexandria database"}, "values": {"static_permittivity": 9.31, "electronic_permittivity": 3.2, "ionic_permittivity": 6.11, "refractive_index": 1.79, "principal_refractive_indices": [1.759, 1.765, 1.846], "birefringence": 0.087, "reflectance_below_the_gap": 0.08, "electronic_polarisability_Å3_per_formula_unit": 17.8, "static_permittivity_tensor": [[13.9, 0, -1.54], [0, 6.66, 0], [-1.54, 0, 7.42]], "electronic_permittivity_tensor": [[3.4, 0, -0.04], [0, 3.12, 0], [-0.04, 0, 3.1]], "born_charges_e": [{"site": "Ca", "mean": 2.56, "tensor": [[2.35, 0, -0.02], [0, 2.63, 0], [-0.1, 0, 2.71]]}, {"site": "Ta", "mean": 4.8, "tensor": [[6.25, 0, -0.32], [0, 4.1, 0], [-0.15, 0, 4.06]]}, {"site": "O1", "mean": -2.56, "tensor": [[-5.66, 0, 1.55], [0, -0.76, 0], [1.47, 0, -1.26]]}, {"site": "O2", "mean": -2.14, "tensor": [[-2.66, 0, -0.7], [0, -1.1, 0], [-0.57, 0, -2.65]]}, {"site": "O3", "mean": -1.97, "tensor": [[-1.55, 0.14, 0.13], [0.14, -2.63, 1.24], [0.04, 1.26, -1.74]]}], "infrared_active_frequencies_cm-1": [149, 158, 171, 186, 252, 261, 269, 314, 336, 398, 461, 615, 711, 726, 905], "permittivity_that_each_adds": [0.77, 0.0, 0.33, 0.7, 0.22, 0.29, 0.79, 1.39, 0.13, 0.2, 0.03, 0.45, 0.36, 0.41, 0.06], "other_optical_frequencies_cm-1": [70, 144, 176, 200, 204, 261, 281, 297, 302, 347, 386, 462, 673, 763, 864], "highest_polar_longitudinal_frequency_cm-1": 950}, "measured": ["Measured on Ca2Ta2O7 (monoclinic weberite polytype): static permittivity 22.6 (ceramic, microwave frequency, corrected for porosity)."], "ground_state": {"method": "r²SCAN", "program": "dft", "energy_above_hull_meV_per_atom": 58, "magnetic_order": "none"}, "notes_on_the_results": {"notes": ["Of the 6.11 that the ions add to the mean permittivity, 1.39 comes from the vibration at 314 cm⁻¹ (kinetic energy 65% O and 31% Ca), 0.79 from that at 269 cm⁻¹ (53% O and 46% Ca) and 0.77 from that at 149 cm⁻¹ (49% Ca, 26% Ta and 25% O). The polar vibrations' mean frequency, weighted by what each adds and taken over inverse squares, is 242 cm⁻¹.", "The lowest optical vibration's kinetic energy is 52% Ta and 47% O, and the highest one's 100% O.", "The structure's symmetry forbids piezoelectricity.", "The remaining notes are on the crystal's structure and ground state.", "The crystal lies 58 meV per atom above another structure of this formula, one built by analogy with a form of Ca₂Nb₂O₇, in space group P2_1.", "Another structure of this formula, a measured one (COD 1001177) in space group Fd-3m, lies 42 meV per atom below the crystal."]}, "run_times": {"this_property": ["r²SCAN DFPT Γ-point phonons, permittivity and Born charges with their ground state (11 atoms, 60 k-points, further k-points of its own for the field's response): 20 s on 16 vCPUs (AMD EPYC)."]}}